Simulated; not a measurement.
{"formula": "VMnAs2", "space_group": "Pmc2_1", "property": "magnetic ground state among collinear orders", "method": {"name": "r²SCAN", "program": "dft", "known_error": "On metals of V to Ni other than oxides and halides in our tests, it told rightly whether a magnet has a net moment or is an antiferromagnet in 82 of 96, made strong magnets' net moments 14% too large on average, and gave moments to 13 of 22 that have no magnetic order. Its competing phases and elements may have used any of our builds. Put on one zero, their energies agreed within 0.13 meV per atom in nine of ten, but about one magnetic run in fifty ended in another state."}, "notes": ["The moments are spins alone, and a site's is that within a sphere whose radius is about 0.4 of its atom's shortest bond.", "A label such as As1 counts that element's sites, in the structure's order.", "Plain r²SCAN's moments in the antiferromagnetic metals that we tested were about right where the measured ones are large, but 1 to 2 μB too high where those are about 2 μB or less. Plain r²SCAN also gives moments, small or large, to many metals that have no magnetic order."], "caution": "Some of these results are doubtful; see the notes after them.", "values": {"magnetic_order": "antiferromagnetic", "kind_of_order_is_decided_in_this_method": true, "net_moment_μB_per_formula_unit": 0.0, "site_moments_μB": {"V": [1.62, -1.62, 1.47, -1.47], "Mn": [3.53, -3.53, 3.46, -3.46], "As1": [0.11, -0.11, 0.04, -0.04], "As2": [0.07, -0.07]}, "list_of_orders": [{"order": "Mn opposed to V (spins opposed in none of the V–V pairs at 3.01 Å, none of the Mn–Mn pairs at 3.01 Å, all of the Mn–V pairs at 3.19 Å and none of the V–V pairs at 6.29 Å)", "energy_meV_per_magnetic_atom": 0}, {"order": "the ground state's order (spins opposed in half of the V–V pairs at 3.01 Å, half of the Mn–Mn pairs at 3.01 Å, all of the Mn–V pairs at 3.19 Å and all of the V–V pairs at 6.29 Å)", "energy_meV_per_magnetic_atom": 7.6}, {"order": "spins opposed in none of the V–V pairs at 3.01 Å, all of the Mn–Mn pairs at 3.01 Å, all of the Mn–V pairs at 3.19 Å and all of the V–V pairs at 6.29 Å", "energy_meV_per_magnetic_atom": 9.1}, {"order": "spins opposed in all of the V–V pairs at 3.01 Å, none of the Mn–Mn pairs at 3.01 Å, all of the Mn–V pairs at 3.19 Å and all of the V–V pairs at 6.29 Å", "energy_meV_per_magnetic_atom": 11.9}]}, "structure": {"cell": {"a": 3.576, "b": 6.31, "c": 5.855}, "sites": [["V", "2a", 0, 0.0254, 0], ["Mn", "2b", 0.5, 0.4704, 0.0067], ["As", "2a", 0, 0.3305, 0.2807], ["As", "2b", 0.5, 0.1673, 0.7277]], "relaxed_in": "r²SCAN", "starting_structure": "a calculated one from the Materials Project"}, "ground_state": {"method": "r²SCAN", "program": "dft", "energy_above_hull_meV_per_atom": 37}, "notes_on_the_results": {"notes": ["By their coarse meshes of k-points, the list's energies can be several meV off.", "Another structure of this formula, one built by analogy with a form of TcMnAs₂, in space group Pnnm, lies 28 meV per atom below the crystal.", "Spins are opposed in half of the V–V pairs at 2.94 Å and in half of the Mn–Mn pairs at 2.95 Å. The spins form (011) layers 1.9 to 2.4 Å apart, two up and two down.", "This is the lowest state found from 21 collinear starts. The list's distances and energies, per V or Mn atom, are from rougher runs with fewer k-points, on the structure relaxed from parallel spins. With the two compared states relaxed and with the full k-points, this state lies 6.3 meV per V or Mn atom below the state that parallel spins led to. The order that is lowest in the list ends 6.3 meV per V or Mn atom above this one. Some spins of a parallel start turned over by themselves, so there is no relaxed parallel state to compare with. One of the rougher runs did end with its spins parallel on V and Mn with the smaller V opposed, at +51 on the list's scale. The list leaves out further states, from +35 up.", "In its magnetic order, a distortion strains the crystal by up to 0.3% and shifts atoms by up to 0.01 Å, which is averaged out in the structure that is given."]}}